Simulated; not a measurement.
{"formula": "Y3IrIn3Si2", "space_group": "P-62m", "property": "electric field gradients and quadrupole couplings", "method": {"name": "r²SCAN", "program": "dft", "known_error": "These runs use's own PAW data, which differ from the ground state's."}, "notes": ["The gradients are for atoms at rest. Vzz is the tensor's principal value of largest size. A coupling is the size of eQVzz/h, for the isotope's tabulated quadrupole moment Q (Stone, IAEA, INDC(NDS)-0833, 2021).", "Spin–orbit coupling is left out, which can move the gradients at and beside Ir and In. In our tests it moved some heavy elements' by next to nothing, and Bi's in Bi₂Se₃ by over half."], "caution": "Some of these results are doubtful; see the notes after them.", "structure": {"cell": {"a": 7.214, "c": 4.31}, "sites": [["Y", "3f", 0.4066, 0, 0], ["Ir", "1a", 0, 0, 0], ["In", "3g", 0.7538, 0, 0.5], ["Si", "2d", "1/3", "2/3", 0.5]], "relaxed_in": "r²SCAN", "starting_structure": "a calculated one from the Alexandria database"}, "values": {"sites": {"Y": {"Vzz_1e21_V_per_m2": 2.87, "asymmetry": 0.67}, "Ir": {"Vzz_1e21_V_per_m2": 7.14, "asymmetry": 0.0, "Vzz_axis": "along c", "isotope": "191Ir", "quadrupole_coupling_size_MHz": 141, "highest_NQR_line_MHz": 70.5}, "In": {"Vzz_1e21_V_per_m2": -15.1, "asymmetry": 0.37, "isotope": "115In", "quadrupole_coupling_size_MHz": 282, "highest_NQR_line_MHz": 46.5}, "Si": {"Vzz_1e21_V_per_m2": -3.5, "asymmetry": 0.0}}}, "ground_state": {"method": "r²SCAN", "program": "dft", "energy_above_hull_meV_per_atom": 59, "magnetic_order": "none"}, "notes_on_the_results": {"notes": ["By Löwdin's projections in the DFT code, Ir's d orbitals hold 8.13 electrons, and dxy + dx²−y² − (dxz + dyz)/2 − dz² is +0.12, with z along the axis of Vzz. These counts move charge from anions to cations, so they compare only between sites with like neighbours, and to about 0.03 electron. A positive imbalance makes Vzz more positive, but uneven p orbitals, which aren't counted, often outweigh it.", "The gradient at Ir is less sure than the known error says.", "At Y, In and Si, a coarser mesh of k-points may change the gradient by up to a quarter, or by 0.04 × 10²¹ V/m² where it is small."]}, "run_times": {"this_property": ["r²SCAN single point with electric field gradients (9 atoms, 2,736 k-points): 65 s on 4 vCPUs (Intel Xeon).", "r²SCAN single point with electric field gradients on a coarser k-mesh as a check (9 atoms, 1,215 k-points): 39 s on 4 vCPUs (Intel Xeon).", "r²SCAN single point (9 atoms, 588 k-points): 28 s on 4 vCPUs (AMD EPYC).", "Together these used 8.8 vCPU-minutes."]}}